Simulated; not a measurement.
{"what": "Decomposition of Al(CH3)BrCl in the gas", "formula": "AlCH3BrCl", "about": "The first step by which one uncharged molecule falls into two, in the gas, which competes with atomic layer deposition. Routes of several steps, chains of radicals, reactions between molecules and those on surfaces weren't searched, and any of them can be far faster. The molecule is a precursor, a co-reactant or a possible by-product of a cycle that deposits a conductor, and may never have been made. Formulas show which atoms are joined, and no multiple bonds.", "method": {"program": "The DFT code, in Gaussian basis sets, with all electrons and scalar relativity (X2C), but for the values that are marked as in plane waves.", "search": "The learned potential OrbMol-v2 searched each species' shapes, conformers and spins. It also ranked the breaking of every bond outside a ring, and the usual eliminations, in which an atom or group moves through a ring of up to six to another that then leaves. It sought the saddles of up to six with low products. DFT followed the loss of each ligand from a metal, and what the potential found likeliest of the rest. Retro-ene steps, those that break two bonds of a ring, and most within one alkyl group weren't searched.", "structures": "The lowest few forms of each low spin, and the saddles, were relaxed in PBE0-D3(BJ), which also gave the harmonic vibrations. That used x2c-TZVPPall on C and H, and the energies' basis on other atoms.", "energies": "Single points on those structures, each with a search for lower electronic states, in x2c-TZVPPall (quadruple zeta from K on) with added diffuse functions, and with no counterpoise correction. Open shells are unrestricted, and so is a singlet where that lowers it. Each species has the spin that is lowest in ωB97M-V, which is the main method, and a saddle has the molecule's. ωB97M(2) is a double hybrid, which can fail badly for a partly filled d shell.", "CCSD(T)": "On restricted Hartree–Fock orbitals, in x2c-TZVPPall, plus MP2's change on going to x2c-QZVPPall with added diffuse functions. Hf to Hg instead have cc-pwCVTZ-PP and cc-pwCVQZ-PP, with core potentials. The valence is correlated, with any shells just under it. It isn't extrapolated to a complete basis.", "plane_waves": "Four functionals that are used on metals' surfaces are shown for comparison, and enter no rate. They are PAW single points on the same structures and spins, with 10 Å or more between periodic images, and cutoffs centred on 510 or 570 eV. RPBE has no dispersion, and optB88-vdW is close kin to rev-vdW-DF2, so their agreement shows little.", "thermal_terms": "An ideal gas of rigid rotors with unscaled harmonic vibrations, in one conformer. The entropy of modes under about 100 cm⁻¹ is damped by Grimme's formula. All the methods share these terms, and the spin–orbit shift.", "charges_and_bond_orders": "Intrinsic charges come from the DFT code's own form of intrinsic atomic orbitals, and bond orders are Wiberg–Mayer indices in similar orbitals.", "rates": "A channel with a saddle has transition-state theory's rate, with no tunnelling. One without is a rough ceiling, as no path was calculated: the equilibrium constant, times the rate at which its products would rejoin at every collision of hard spheres 5 Å across. That ceiling and kT/h cap every channel. A barrier to rejoining, a change of spin or the need to line up can make the real rate lower by powers of ten. Each is then slowed to 100 Pa of N2 by Lindemann and Hinshelwood's formula, with strong collisions and harmonic states. They're forward rates alone, and an error of 10 kJ/mol changes one 8-fold at 300 °C. The shared entropies' error can be tenfold too, and isn't in the spread."}, "check_against_measurements": "On 36 measured main-group bond enthalpies (nearly all to H, halogens or alkyls, and none of them to Ga or In), ωB97M-V is off by a mean of 10 kJ/mol (3.1%), and passes the marks that were set beforehand. A check on 9 measured activation energies (of β-hydride elimination from alkyls of B, Al and Ga, and of the decay of SiH4, Si2H6 and GeH4) missed its marks, as only 5 gave a saddle in PBE0. With ωB97M-V added for such saddles, 9 of the same cases give one, and ωB97M-V is off by a mean of 10 kJ/mol (6.3%), and most on Si2H6, whose saddle lies under its products. Its changes between like molecules are 83% off, and too few are clear for a verdict. Those had too few cases like this molecule's fastest channel to check it. Against 5 measured rates of silanes' and aluminium alkyls' eliminations at high pressure, the rates were off by a mean factor of 18.1 in ωB97M-V, 19.8 in PBE0-D3(BJ) and 86.0 in r²SCAN-D4. As free-energy barriers, in ωB97M-V, 8 differences between them of over 0.2 eV (0.68 on average) were 29% off, and 100% had the right sign. So ωB97M-V missed our pass mark (tenfold, with differences under 50% off and 85% right in sign). No transition metal's rate was checked, nor the slowing at low pressure.", "searched": {"starts_of_the_molecule": 28, "channels_ranked_by_the_learned_potential": 9, "saddles_sought": 2, "saddles_that_it_found": 2}, "doubts": ["Some of these results are doubtful; see the notes after them."], "channels": [{"reaction": "Al(CH3)BrCl → AlBrCl + CH3", "how": "a ligand leaves the metal", "products_less_the_molecule": {"enthalpy_at_298_K_kJ_per_mol": {"ωB97M-V": 354.7, "PBE0-D3(BJ)": 332.9, "r²SCAN-D4": 319.4, "ωB97M(2)": 350.4, "CCSD(T)": 345.4}, "agreement": "They agree on its sign, and span 35 kJ/mol, or 10% of ωB97M-V's.", "the_same_in_plane_waves": {"rev-vdW-DF2": 326.0, "r²SCAN+rVV10": 319.8, "optB88-vdW": 323.0, "RPBE": 304.3}, "PBE0-D3(BJ)_entropy_at_298_K_and_1_bar_J_per_mol_K": 148}, "ceiling_on_the_forward_rate_at_300_°C": {"log10_per_s_in_100_Pa_of_N2": {"ωB97M-V": -14.7, "PBE0-D3(BJ)": -12.9, "r²SCAN-D4": -11.8, "ωB97M(2)": -14.4, "CCSD(T)": -13.9}, "in_ωB97M-V": {"at_high_pressure": {"log10_per_s": -14.4, "Arrhenius_energy_kJ_per_mol": 354, "log10_of_the_prefactor_per_s": 17.9}, "log10_of_the_share_of_10_Pa_of_this_reactant_that_this_step_alone_would_split_at_equilibrium": -10.2}}}, {"reaction": "Al(CH3)BrCl → Al(CH3)Cl + Br", "how": "a ligand leaves the metal", "products_less_the_molecule": {"enthalpy_at_298_K_kJ_per_mol": {"ωB97M-V": 425.5, "PBE0-D3(BJ)": 416.1, "r²SCAN-D4": 420.5, "ωB97M(2)": 429.1, "CCSD(T)": 428.1}, "agreement": "They agree on its sign, and span 13 kJ/mol, or 3% of ωB97M-V's.", "the_same_in_plane_waves": {"rev-vdW-DF2": 407.2, "r²SCAN+rVV10": 421.9, "optB88-vdW": 405.8, "RPBE": 385.8}, "spin–orbit_shift_within_those_kJ_per_mol (only degenerate radicals' and atoms' first-order lowering)": -15.4, "PBE0-D3(BJ)_entropy_at_298_K_and_1_bar_J_per_mol_K": 128}, "ceiling_on_the_forward_rate_at_300_°C": {"log10_per_s_in_100_Pa_of_N2": {"ωB97M-V": -22.3, "PBE0-D3(BJ)": -21.4, "r²SCAN-D4": -21.8, "ωB97M(2)": -22.6, "CCSD(T)": -22.5}, "in_ωB97M-V": {"at_high_pressure": {"log10_per_s": -22.3, "Arrhenius_energy_kJ_per_mol": 424, "log10_of_the_prefactor_per_s": 16.4}, "log10_of_the_share_of_10_Pa_of_this_reactant_that_this_step_alone_would_split_at_equilibrium": -14.0}}}, {"reaction": "Al(CH3)BrCl → AlCl + CH3Br", "how": "Br and C join and leave the same Al", "products_less_the_molecule": {"enthalpy_at_298_K_kJ_per_mol": {"ωB97M-V": 274.1, "PBE0-D3(BJ)": 284.8, "r²SCAN-D4": 304.9, "ωB97M(2)": 276.6, "CCSD(T)": 280.6}, "agreement": "They agree on its sign, and span 31 kJ/mol, or 11% of ωB97M-V's.", "the_same_in_plane_waves": {"rev-vdW-DF2": 257.9, "r²SCAN+rVV10": 304.7, "optB88-vdW": 260.7, "RPBE": 250.8}, "PBE0-D3(BJ)_entropy_at_298_K_and_1_bar_J_per_mol_K": 121}, "saddle": {"notes": "It's the lowest of 16 tries with the learned potential, refined in PBE0-D3(BJ). It was followed downhill to both sides in PBE0-D3(BJ).", "over_the_molecule": {"enthalpy_at_298_K_kJ_per_mol": {"ωB97M-V": 419.0, "PBE0-D3(BJ)": 402.0, "r²SCAN-D4": 400.8, "ωB97M(2)": 425.3, "CCSD(T)": 420.0}, "agreement": "They agree on its sign, and span 25 kJ/mol, or 6% of ωB97M-V's.", "the_same_in_plane_waves": {"rev-vdW-DF2": 361.4, "r²SCAN+rVV10": 399.1, "optB88-vdW": 362.0, "RPBE": 366.9}, "PBE0-D3(BJ)_entropy_at_298_K_and_1_bar_J_per_mol_K": 3}, "in_PBE0-D3(BJ)": {"imaginary_wavenumber_cm⁻¹": 745, "breaking": [{"bond": "Al–Br", "length_Å": 2.482, "PBE0_order": 0.72}, {"bond": "Al–C", "length_Å": 2.676, "PBE0_order": 0.39}], "forming": [{"bond": "C–Br", "length_Å": 2.392, "PBE0_order": 0.54}], "atoms_Å": "Al 0.000 0.000 0.000; Br -1.035 2.148 -0.688; C -2.325 0.946 0.929; H -2.915 1.848 1.004; H -2.810 0.110 0.446; H -1.728 0.735 1.811; Cl 1.417 0.627 1.491"}}, "forward_rate_at_300_°C": {"log10_per_s_in_100_Pa_of_N2": {"ωB97M-V": -25.0, "PBE0-D3(BJ)": -23.4, "r²SCAN-D4": -23.3, "ωB97M(2)": -25.5, "CCSD(T)": -25.1}, "in_ωB97M-V": {"at_high_pressure": {"log10_per_s": -25.0, "Arrhenius_energy_kJ_per_mol": 423, "log10_of_the_prefactor_per_s": 13.6}, "log10_of_the_share_of_10_Pa_of_this_reactant_that_this_step_alone_would_split_at_equilibrium": -7.3}}}, {"reaction": "Al(CH3)BrCl → AlBr + CH3Cl", "how": "Cl and C join and leave the same Al", "products_less_the_molecule": {"enthalpy_at_298_K_kJ_per_mol": {"ωB97M-V": 283.1, "PBE0-D3(BJ)": 290.6, "r²SCAN-D4": 312.6, "ωB97M(2)": 284.3, "CCSD(T)": 290.3}, "agreement": "They agree on its sign, and span 29 kJ/mol, or 10% of ωB97M-V's.", "the_same_in_plane_waves": {"rev-vdW-DF2": 266.2, "r²SCAN+rVV10": 313.1, "optB88-vdW": 270.0, "RPBE": 258.6}, "PBE0-D3(BJ)_entropy_at_298_K_and_1_bar_J_per_mol_K": 121}, "saddle": {"notes": "It's the lowest of 16 tries with the learned potential, refined in PBE0-D3(BJ). It was followed downhill to both sides in PBE0-D3(BJ).", "over_the_molecule": {"enthalpy_at_298_K_kJ_per_mol": {"ωB97M-V": 429.2, "PBE0-D3(BJ)": 413.6, "r²SCAN-D4": 411.8, "ωB97M(2)": 434.8, "CCSD(T)": 431.3}, "agreement": "They agree on its sign, and span 23 kJ/mol, or 5% of ωB97M-V's.", "the_same_in_plane_waves": {"rev-vdW-DF2": 372.2, "r²SCAN+rVV10": 410.3, "optB88-vdW": 373.0, "RPBE": 378.4}, "PBE0-D3(BJ)_entropy_at_298_K_and_1_bar_J_per_mol_K": 5}, "in_PBE0-D3(BJ)": {"imaginary_wavenumber_cm⁻¹": 766, "breaking": [{"bond": "Al–Cl", "length_Å": 2.302, "PBE0_order": 0.69}, {"bond": "Al–C", "length_Å": 2.713, "PBE0_order": 0.38}], "forming": [{"bond": "C–Cl", "length_Å": 2.255, "PBE0_order": 0.5}], "atoms_Å": "Al 0.000 0.000 0.000; Br 0.588 2.134 0.694; C -1.257 -1.019 2.178; H -1.443 0.049 2.217; H -1.854 -1.608 1.497; H -1.024 -1.476 3.129; Cl 0.909 -1.337 1.639"}}, "forward_rate_at_300_°C": {"log10_per_s_in_100_Pa_of_N2": {"ωB97M-V": -25.8, "PBE0-D3(BJ)": -24.4, "r²SCAN-D4": -24.2, "ωB97M(2)": -26.3, "CCSD(T)": -26.0}, "in_ωB97M-V": {"at_high_pressure": {"log10_per_s": -25.8, "Arrhenius_energy_kJ_per_mol": 433, "log10_of_the_prefactor_per_s": 13.6}, "log10_of_the_share_of_10_Pa_of_this_reactant_that_this_step_alone_would_split_at_equilibrium": -7.7}}}, {"reaction": "Al(CH3)BrCl → Al(CH3)Br + Cl", "how": "a ligand leaves the metal", "products_less_the_molecule": {"enthalpy_at_298_K_kJ_per_mol": {"ωB97M-V": 500.7, "PBE0-D3(BJ)": 480.7, "r²SCAN-D4": 485.5, "ωB97M(2)": 493.7, "CCSD(T)": 490.7}, "agreement": "They agree on its sign, and span 20 kJ/mol, or 4% of ωB97M-V's.", "the_same_in_plane_waves": {"rev-vdW-DF2": 473.7, "r²SCAN+rVV10": 486.1, "optB88-vdW": 471.3, "RPBE": 452.4}, "spin–orbit_shift_within_those_kJ_per_mol (only degenerate radicals' and atoms' first-order lowering)": -3.7, "PBE0-D3(BJ)_entropy_at_298_K_and_1_bar_J_per_mol_K": 129}, "ceiling_on_the_forward_rate_at_300_°C": {"log10_per_s_in_100_Pa_of_N2": {"ωB97M-V": -29.0, "PBE0-D3(BJ)": -27.1, "r²SCAN-D4": -27.6, "ωB97M(2)": -28.3, "CCSD(T)": -28.1}, "in_ωB97M-V": {"at_high_pressure": {"log10_per_s": -29.0, "Arrhenius_energy_kJ_per_mol": 500, "log10_of_the_prefactor_per_s": 16.6}, "log10_of_the_share_of_10_Pa_of_this_reactant_that_this_step_alone_would_split_at_equilibrium": -17.4}}}], "these_channels_together": {"conditions": "10 Pa of the vapour in 100 Pa of N2. In ωB97M-V at 300 °C the fastest is Al(CH3)BrCl → AlBrCl + CH3, which has only a ceiling. It's for single molecules, with no oligomer counted.", "fastest_of_them_at_300_°C": "the same in every method", "log10_of_the_ceiling_on_the_forward_rate_per_s": {"100 °C": {"ωB97M-V": -31.8, "PBE0-D3(BJ)": -28.8, "r²SCAN-D4": -26.9, "ωB97M(2)": -31.2, "CCSD(T)": -30.5}, "200 °C": {"ωB97M-V": -21.4, "PBE0-D3(BJ)": -19.1, "r²SCAN-D4": -17.6, "ωB97M(2)": -20.9, "CCSD(T)": -20.4}, "300 °C": {"ωB97M-V": -14.7, "PBE0-D3(BJ)": -12.9, "r²SCAN-D4": -11.8, "ωB97M(2)": -14.4, "CCSD(T)": -13.9}, "400 °C": {"ωB97M-V": -10.2, "PBE0-D3(BJ)": -8.7, "r²SCAN-D4": -7.8, "ωB97M(2)": -9.9, "CCSD(T)": -9.6}}, "spread_across_methods_in_powers_of_ten": {"100 °C": 4.9, "200 °C": 3.7, "300 °C": 2.9, "400 °C": 2.3}, "°C_at_which_the_ceiling_on_the_forward_rate_reaches_0.01_per_s": {"ωB97M-V": 745, "PBE0-D3(BJ)": 690, "r²SCAN-D4": 655, "ωB97M(2)": 735, "CCSD(T)": 720}, "°C_at_which_Al(CH3)BrCl → AlBrCl + CH3_alone_would_split_1%_of_10_Pa_of_its_reactant_at_equilibrium": {"ωB97M-V": "over 800", "PBE0-D3(BJ)": "over 800", "r²SCAN-D4": 775, "ωB97M(2)": "over 800", "CCSD(T)": "over 800"}}, "species": [{"species": "Al(CH3)BrCl", "spin_in_ωB97M-V": "singlet", "in_PBE0-D3(BJ)": {"ligands": [{"ligand": "Br", "count": 1, "distances_Å": {"Al–Br": [2.245]}, "summed_bond_order": 1.02, "intrinsic_charge_e": -0.3}, {"ligand": "CH3", "count": 1, "distances_Å": {"Al–C": [1.928]}, "summed_bond_order": 0.84, "intrinsic_charge_e": -0.34}, {"ligand": "Cl", "count": 1, "distances_Å": {"Al–Cl": [2.091]}, "summed_bond_order": 0.95, "intrinsic_charge_e": -0.37}], "centre's_charge_e": {"intrinsic": 1.02, "Bader": 2.32}, "dipole_moment_D": 1.98, "highest_filled_level_eV": -8.52, "orbital_gap_eV": 7.49, "zero_point_energy_kJ_per_mol": 100.8, "entropy_at_298_K_J_per_mol_K": 353, "atoms_Å": "Al 0.000 0.000 0.000; Br 0.175 1.782 -1.354; C -1.716 -0.604 0.641; H -2.232 0.201 1.169; H -2.349 -0.891 -0.202; H -1.620 -1.459 1.311; Cl 1.781 -0.967 0.513"}}, {"species": "AlBrCl", "spin_in_ωB97M-V": "doublet", "in_PBE0-D3(BJ)": {"ligands": [{"ligand": "Br", "count": 1, "distances_Å": {"Al–Br": [2.261]}, "summed_bond_order": 1.08, "intrinsic_charge_e": -0.28}, {"ligand": "Cl", "count": 1, "distances_Å": {"Al–Cl": [2.102]}, "summed_bond_order": 1.0, "intrinsic_charge_e": -0.36}], "centre's_charge_e": {"intrinsic": 0.64, "Bader": 1.59}, "atoms_Å": "Al 0.000 0.000 0.000; Br 0.026 1.823 -1.336; Cl 1.822 -0.891 0.555"}}, {"species": "CH3", "spin_in_ωB97M-V": "doublet", "in_PBE0-D3(BJ)": {"bond_lengths_Å": {"C–H": [1.08]}, "atoms_Å": "C 0.000 0.000 0.000; H 0.208 0.568 0.894; H -0.318 -1.029 0.076; H 0.110 0.460 -0.970"}}, {"species": "Al(CH3)Cl", "spin_in_ωB97M-V": "doublet", "in_PBE0-D3(BJ)": {"ligands": [{"ligand": "CH3", "count": 1, "distances_Å": {"Al–C": [1.962]}, "summed_bond_order": 0.88, "intrinsic_charge_e": -0.34}, {"ligand": "Cl", "count": 1, "distances_Å": {"Al–Cl": [2.122]}, "summed_bond_order": 0.99, "intrinsic_charge_e": -0.39}], "centre's_charge_e": {"intrinsic": 0.73, "Bader": 1.53}, "atoms_Å": "Al 0.000 0.000 0.000; C -0.982 -0.572 1.599; H -0.398 -0.479 2.515; H -1.286 -1.615 1.474; H -1.889 0.033 1.691; Cl -1.047 -0.148 -1.840"}}, {"species": "Br", "spin_in_ωB97M-V": "doublet"}, {"species": "Al(CH3)Br", "spin_in_ωB97M-V": "doublet", "in_PBE0-D3(BJ)": {"ligands": [{"ligand": "Br", "count": 1, "distances_Å": {"Al–Br": [2.282]}, "summed_bond_order": 1.06, "intrinsic_charge_e": -0.32}, {"ligand": "CH3", "count": 1, "distances_Å": {"Al–C": [1.963]}, "summed_bond_order": 0.88, "intrinsic_charge_e": -0.34}], "centre's_charge_e": {"intrinsic": 0.66, "Bader": 1.5}, "atoms_Å": "Al 0.000 0.000 0.000; Br 0.931 -0.292 2.063; C -1.705 -0.919 -0.319; H -1.561 -1.992 -0.167; H -2.436 -0.571 0.416; H -2.099 -0.751 -1.321"}}, {"species": "Cl", "spin_in_ωB97M-V": "doublet"}, {"species": "AlCl", "spin_in_ωB97M-V": "singlet", "in_PBE0-D3(BJ)": {"ligands": [{"ligand": "Cl", "count": 1, "distances_Å": {"Al–Cl": [2.147]}, "summed_bond_order": 1.04, "intrinsic_charge_e": -0.4}], "centre's_charge_e": {"intrinsic": 0.4, "Bader": 0.85}, "atoms_Å": "Al 0.000 0.000 0.000; Cl 1.008 1.030 1.591"}}, {"species": "CH3Br", "spin_in_ωB97M-V": "singlet", "in_PBE0-D3(BJ)": {"bond_lengths_Å": {"C–H": [1.08], "C–Br": [1.93]}, "atoms_Å": "C 0.000 0.000 0.000; H 0.418 0.994 0.124; H -1.001 0.048 -0.416; H 0.646 -0.621 -0.612; Br -0.123 -0.814 1.748"}}, {"species": "AlBr", "spin_in_ωB97M-V": "singlet", "in_PBE0-D3(BJ)": {"ligands": [{"ligand": "Br", "count": 1, "distances_Å": {"Al–Br": [2.313]}, "summed_bond_order": 1.13, "intrinsic_charge_e": -0.33}], "centre's_charge_e": {"intrinsic": 0.33, "Bader": 0.83}, "atoms_Å": "Al 0.000 0.000 0.000; Br -0.302 1.494 1.739"}}, {"species": "CH3Cl", "spin_in_ωB97M-V": "singlet", "in_PBE0-D3(BJ)": {"bond_lengths_Å": {"C–H": [1.09], "C–Cl": [1.77]}, "atoms_Å": "C 0.000 0.000 0.000; H 0.423 0.991 0.134; H -1.004 0.070 -0.408; H 0.633 -0.596 -0.652; Cl -0.089 -0.795 1.583"}}], "relaxed_again_in_plane_waves": {"method": "From the same search, relaxed in rev-vdW-DF2 with the spin held, and with vibrations by finite differences. Its entropy is harmonic, at 1 bar, with softer modes raised to 50 cm⁻¹.", "species": [{"species": "Al(CH3)BrCl", "in_rev-vdW-DF2": {"spin": "singlet", "entropy_at_298_K_J_per_mol_K": 358, "wavenumbers_cm⁻¹_(imaginary_as_negative)": "-34 124 140 171 337 513 650 673 704 1190 1400 1402 2947 3018 3041"}}]}, "notes_on_the_results": {"doubts": ["The DFT code warned of the saddle of Al(CH3)BrCl → AlCl + CH3Br in ωB97M-V (changed spin), so that method's value is less sure.", "The DFT code warned of the saddle of Al(CH3)BrCl → AlCl + CH3Br in ωB97M(2) (changed spin), so that method's value is less sure.", "The DFT code warned of the saddle of Al(CH3)BrCl → AlCl + CH3Br in r²SCAN-D4 (changed spin), so that method's value is less sure.", "The DFT code warned of the saddle of Al(CH3)BrCl → AlBr + CH3Cl in ωB97M-V (changed spin), so that method's value is less sure.", "The DFT code warned of the saddle of Al(CH3)BrCl → AlBr + CH3Cl in ωB97M(2) (changed spin), so that method's value is less sure.", "The DFT code warned of the saddle of Al(CH3)BrCl → AlBr + CH3Cl in r²SCAN-D4 (changed spin), so that method's value is less sure."]}, "run_times": ["search over shapes, conformers and spins, with the learned potential OrbMol-v2, 9 runs (2 to 7 atoms): 11 to 26 s each on 4 vCPUs (AMD EPYC, Intel Xeon).", "rev-vdW-DF2 relaxations and vibrations in plane waves, in the DFT code (7 atoms): 555 s on 8 vCPUs (AMD EPYC).", "single points in four functionals in plane waves, in the DFT code, 14 runs (1 to 7 atoms): 67 to 782 s each on 8 vCPUs (AMD EPYC, Intel Xeon).", "PBE0-D3(BJ) relaxations and vibrations, in the DFT code, 11 runs (1 to 7 atoms): 5 to 250 s each on 4 vCPUs (AMD EPYC).", "single points in four functionals, with PBE0's charges and bond orders, in the DFT code, 13 runs (1 to 7 atoms): 4 to 112 s each on 4 vCPUs (AMD EPYC).", "survey of the ways to fall apart, with the learned potential OrbMol-v2 (7 atoms): 28 s on 4 vCPUs (Intel Xeon).", "CCSD(T) in a triple-zeta basis, and MP2 in a quadruple-zeta one, in the DFT code, 5 runs (6 to 7 atoms): 12 to 50 s each on 8 vCPUs (AMD EPYC).", "CCSD(T) in a triple-zeta basis, and MP2 in a quadruple-zeta one, in the DFT code, 8 runs (1 to 5 atoms): 3 to 21 s each on 4 vCPUs (AMD EPYC).", "search for a saddle point, with the learned potential OrbMol-v2, 2 runs (7 atoms): 62 to 76 s each on 4 vCPUs (AMD EPYC).", "PBE0-D3(BJ) saddle search and vibrations, in the DFT code, 2 runs (7 atoms): 470 to 529 s each on 4 vCPUs (AMD EPYC)."]}